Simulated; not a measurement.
{"formula": "Ni5Te", "space_group": "P-62m", "property": "magnetic moments under pressure", "method": {"name": "r²SCAN, from cells of slightly less and more volume with the shape and atoms relaxed, at 0 K", "program": "dft", "known_error": "In our tests of r²SCAN on three strongly magnetic metals, the net moment's fall with pressure was within 12% of the measured one in two of them, but three times too small in YFe₂, and in 29 crystals whose d ln m/d ln V was 1 or more, another meta-GGA found no magnetic order in half, and typically differed by a factor of two in the rest."}, "notes": ["The values leave out spin–orbit coupling."], "caution": "The crystal's structure or ground state is in some doubt; see the notes after the results.", "structure": {"cell": {"a": 4.435, "c": 4.198}, "sites": [["Ni", "2c", "1/3", "2/3", 0], ["Ni", "3g", 0.3464, 0, 0.5], ["Te", "1a", 0, 0, 0]], "relaxed_in": "r²SCAN", "starting_structure": "a calculated one from the Alexandria database"}, "values": {"log_moment_slope_with_log_volume": 5.28, "hydrostatic_bulk_modulus_GPa": 179}, "ground_state": {"method": "r²SCAN", "program": "dft", "energy_above_hull_meV_per_atom": 152, "magnetic_order": "antiferromagnetic", "kind_of_order_is_decided_in_this_method": false}, "notes_on_the_results": {"notes": ["With 2% less and more volume (steps of 0.02 in ln V), and the shape and atoms relaxed, in the same magnetic order, the pressure changes by +3.73 and −3.45 GPa, which is a bulk modulus of 179 GPa. Each 1% of volume changes a by 0.30% and c by 0.40%.", "The integral of the spin density's size, which is 0.24 μB per atom, changes by −11.76% when squeezed and by +9.38% when stretched, so d ln m/d ln V is 5.28.", "The remaining notes are on the crystal's structure and ground state.", "The magnetic order is undecided, since the lowest states are too close to rank with confidence. DFT often gives a metal weak moments that the real one lacks, so this one's may not be real."]}, "run_times": {"this_property": ["r²SCAN relaxation in a fixed cell, 7 runs (12 atoms, 726 k-points, spin-polarised): from 13 s to 70 s (both of those: 1 step) on 16 vCPUs, summing to 4.8 min."]}}